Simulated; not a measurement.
{"formula": "GaNbO4", "space_group": "I-4", "property": "phonon spectrum", "method": {"name": "harmonic phonons by finite displacements in r²SCAN+rVV10", "program": "Our DFT code for the forces and phonopy 4.13 for the interpolation, with our own scripts for the force constants and sums", "known_error": "In our tests of r²SCAN, 11 of 136 crystals with a measured structure had an imaginary mode, and in 7 crystals whose lowest mode was at 20i to 73i cm⁻¹, VASP's lay within 9 cm⁻¹ of it."}, "notes": ["The LO–TO splitting is from Born charges and ε∞ found by perturbation theory in our DFT code with r²SCAN.", "The zone's boundary is listed only where a wave doubles the cell.", "A negative frequency is an imaginary one.", "Wavevectors q are in the reciprocal axes of the conventional cell.", "The remaining notes are on the crystal's structure and ground state.", "In a wide-gap oxide of Ti, V, Nb, Ta, Mo or W, the gap in r²SCAN+rVV10 is typically 0 to 15% below the measured edge of absorption, by our tests."], "caution": "Some of these results are doubtful; see the notes after them.", "structure": {"cell": {"a": 5.783, "c": 8.394}, "sites": [["Ga", "2a", 0, 0, 0], ["Nb", "2c", 0, 0.5, 0.25], ["O", "8g", 0.0657, 0.2484, 0.1245]], "relaxed_in": "r²SCAN+rVV10", "starting_structure": "a calculated one from the Alexandria database"}, "values": {"has_imaginary_modes": null, "highest_frequency_cm-1": 1011, "optical_frequencies_at_gamma_cm-1": [57, 57, 201, 250, 262, 262, 276, 293, 408, 412, 412, 826, 826, 829, 1011], "frequencies_at_zone_boundary_cm-1": {"q = (0, 0, 1)": [-10, -10, 166, 171, 172, 172, 197, 197, 265, 281, 353, 363, 419, 419, 829, 829, 995, 1000], "q = (1/2, 0, 1/2)": [12, 14, 86, 150, 171, 182, 208, 247, 269, 286, 291, 395, 413, 431, 825, 829, 974, 1009], "q = (1/2, 1/2, 0)": [33, 37, 151, 155, 156, 189, 206, 235, 238, 281, 347, 361, 421, 423, 826, 830, 992, 1000]}, "dispersion_cm-1": {"(ζ, 0, 0)": {"ζ = 0": [0, 0, 0, 57, 58, 201, 250, 262, 276, 287, 293, 408, 412, 423, 826, 829, 966, 1011], "ζ = 1/4*": [9, 34, 44, 78, 97, 210, 242, 252, 272, 284, 296, 405, 409, 427, 823, 832, 970, 1010], "ζ = 1/2": [5, 79, 93, 112, 151, 185, 228, 248, 265, 288, 300, 385, 413, 431, 828, 830, 978, 1007], "ζ = 3/4*": [13, 86, 126, 139, 165, 179, 213, 222, 269, 281, 331, 366, 417, 427, 828, 831, 990, 1002], "ζ = 1": [-10, -10, 166, 171, 172, 172, 197, 197, 265, 281, 353, 363, 419, 419, 829, 829, 995, 1000]}, "(ζ, ζ, 0)": {"ζ = 0": [0, 0, 0, 57, 58, 201, 250, 262, 276, 287, 293, 408, 412, 423, 826, 829, 966, 1011], "ζ = 1/8*": [20, 23, 24, 71, 79, 206, 248, 256, 273, 278, 302, 407, 410, 423, 826, 829, 969, 1010], "ζ = 1/4": [31, 32, 64, 104, 119, 214, 234, 244, 266, 273, 316, 395, 413, 424, 826, 829, 976, 1009], "ζ = 3/8*": [32, 36, 110, 138, 157, 199, 221, 234, 249, 278, 333, 377, 418, 425, 826, 830, 985, 1005], "ζ = 1/2": [33, 37, 151, 155, 156, 189, 206, 235, 238, 281, 347, 361, 421, 423, 826, 830, 992, 1000]}, "(0, 0, ζ)": {"ζ = 0": [0, 0, 0, 57, 57, 201, 262, 262, 263, 276, 321, 408, 412, 412, 826, 826, 972, 1011], "ζ = 1/4*": [5, 5, 36, 73, 73, 210, 256, 257, 257, 276, 325, 404, 413, 413, 826, 826, 974, 1010], "ζ = 1/2": [-2, -2, 79, 107, 107, 222, 242, 242, 247, 278, 333, 392, 415, 415, 827, 827, 980, 1009], "ζ = 3/4*": [-8, -8, 125, 145, 145, 204, 218, 218, 258, 280, 343, 376, 418, 418, 828, 828, 989, 1005], "ζ = 1": [-10, -10, 166, 171, 172, 172, 197, 197, 265, 281, 353, 363, 419, 419, 829, 829, 995, 1000]}}, "density_of_states": {"bin_width_cm-1": 100, "percent_of_modes": [16, 16, 25, 10, 12, 0, 0, 0, 11, 6, 6], "percent_imaginary": "<0.1"}, "mean_frequency_cm-1": null, "zero_point_energy_meV_per_atom": null, "vibrational_entropy_J_per_K_mol_atoms": null, "isochoric_heat_capacity_J_per_K_mol_atoms": null}, "ground_state": {"method": "r²SCAN+rVV10", "program": "our DFT code", "energy_above_hull_meV_per_atom": 209, "magnetic_order": "none"}, "notes_on_the_results": {"notes": ["The force constants are from frozen waves at 10 distinct wavevectors, on a superlattice that is at least 16 Å across. One more wave was calculated, where the interpolation was imaginary.", "It isn't settled whether any mode is imaginary. The lowest calculated mode is 10i cm⁻¹ at the zone-boundary point q = (0, 0, 1). That mode's stiffness is within the calculation's noise of zero. It has 55% of its kinetic energy on O, 26% on Nb and 20% on Ga, and moves the atoms mostly perpendicular to c. O moves furthest.", "The optical frequencies at Γ are without the shift of the longitudinal modes, which takes none above the highest.", "The sums over the modes don't count as values, since they need every mode to be real, which is in doubt. With every imaginary mode taken as a real one of the same size, the sums over the zone give a mean frequency of 380 cm⁻¹, a zero-point energy of 70.6 meV per atom, and at 298 K an entropy of 23.7 and a heat capacity of 18.6 J/(K·mol of atoms). The lowest gap in the spectrum runs from 431 to 823 cm⁻¹.", "The dispersion's lines are in the reciprocal axes of the conventional cell, and run from Γ up to the wave that doubles the primitive cell. A point with * is interpolated, which is least sure for the lowest branches, and can make a real mode imaginary. At ζ = 0 the longitudinal modes have their shift for that direction. Here the interpolation may well make the lowest modes too soft.", "The remaining notes are on the crystal's structure and ground state.", "The crystal lies 209 meV per atom above another structure of this formula, one built by analogy with a form of InNbO₄, in space group P2/c.", "Another structure of this formula, one from the Materials Project in space group C2/m, lies 188 meV per atom below the crystal."]}, "run_times": {"this_property": ["Our DFT code, r²SCAN+rVV10 single point, 54 runs: from 9 s (6 atoms, 4×4×4 k-mesh) to 26 s (18 atoms, 25 k-points) on 4 vCPUs (AMD EPYC), summing to 14 min.", "Our DFT code, r²SCAN+rVV10 single point, 57 runs (24 atoms, 16 k-points): 7 to 17 s each on 16 vCPUs, summing to 9.4 min.", "Our DFT code, r²SCAN DFPT permittivity and Born charges with their ground state (6 atoms, 4×4×4 k-mesh, further k-points of its own for the field's response): 13 s on 4 vCPUs (AMD EPYC).", "phonopy, phonon spectrum and thermal properties from given force constants (6 atoms): 4 s on 4 vCPUs (AMD EPYC).", "phonopy, phonon density of states from given force constants (6 atoms): 2 s on 4 vCPUs (AMD EPYC).", "phonopy, phonon dispersion from given force constants (6 atoms): 2 s on 4 vCPUs (AMD EPYC).", "Together these used 3.5 vCPU-hours."]}}